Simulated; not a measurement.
{"formula": "AuScO2", "space_group": "R-3m", "property": "relaxed structure and formation energy", "method": {"name": "r²SCAN", "program": "dft", "known_error": "On oxides and halides in our tests, it missed measured formation enthalpies by 0.07 eV per atom and volumes by 1% on average. Its competing phases and elements may have used one too. Put on one zero, their energies agreed within 0.13 meV per atom in nine of ten, but about one magnetic run in fifty ended in another state."}, "notes": ["A learned potential took the relaxation's first steps, and DFT finished it. No distortion of lower symmetry was looked for, except any that an order of spins or orbitals brings, so the crystal may be unstable against one.", "The values with spin–orbit coupling rest on a further run, with no atom moved. All the others leave it out.", "The hull is built from a list of measured and predicted phases of these elements, in the same method. Most of those were relaxed by a learned potential and then loosely by DFT, which in a few left the potential's cell as it was.", "In our tests the cohesive energies of 22 transition metals missed by 0.4 eV per atom on average, and a compound carries its elements' errors in proportion.", "The formation energy is relative to fcc Au, hcp Sc (ferromagnetic in r²SCAN, unlike the real metal; the moments lower that metal by about 40 meV per Sc atom) and O₂ molecules.", "In our tests on compounds of Rh, Ir, Pd, Pt or Au with oxygen or a halogen, the gap in r²SCAN was typically 30 to 50% narrower than HSE06's, which may itself be too wide.", "With spin–orbit coupling a gap in r²SCAN is usually too narrow, so it needn't be nearer the real one than the gap without."], "structure": {"cell": {"a": 3.236, "c": 18.255}, "sites": [["Au", "3a", 0, 0, 0], ["Sc", "3b", 0, 0, 0.5], ["O", "6c", 0, 0, 0.112]], "relaxed_in": "r²SCAN", "before_relaxation": {"source": "a calculated one from the Open Quantum Materials Database", "space_group": "R-3m", "cell": {"a": 3.244, "c": 18.341}, "sites": [["Au", "3a", 0, 0, 0], ["Sc", "3b", 0, 0, 0.5], ["O", "6c", 0, 0, 0.1123]]}}, "values": {"formation_energy_eV_per_atom": -2.428, "energy_above_hull_meV_per_atom": 18, "cohesive_energy_eV_per_atom": 5.71, "band_gap_eV": 2.22, "gap_is_direct": false, "least_direct_gap_eV": 2.28, "density_g_per_cm3": 8.24, "volume_Å3_per_atom": 13.8, "magnetic_order": "none", "formation_energy_with_spin_orbit_eV_per_atom": -2.422, "band_gap_with_spin_orbit_eV": 2.05, "least_direct_gap_with_spin_orbit_eV": 2.05, "dimensions_of_bonding": 3, "is_polar": false, "nearest_neighbours_Å": {"Au–O": 2.04, "Sc–O": 2.12}, "neighbours": {"Au": "2 O at 2.04 Å (180° apart)", "Sc": "6 O at 2.12 Å [ScO₆ octahedron, angles 80 to 100°]", "O": "1 Au at 2.04 Å and 3 Sc at 2.12 Å"}, "shortest_distances_of_other_pairs_Å": {"Au–Au": 3.24, "Sc–Sc": 3.24, "Au–Sc": 3.57}, "lowest_mixture_of_other_formulas": [{"formula": "Sc2O3", "space_group": "Ia-3", "share_of_atoms": 0.556, "formation_energy_eV_per_atom": -3.857, "structure_is_from": "the Materials Project"}, {"formula": "Au3ScO6", "space_group": "C2/m", "share_of_atoms": 0.278, "formation_energy_eV_per_atom": -1.09, "structure_is_by_analogy": true}, {"formula": "Au", "share_of_atoms": 0.167}], "energy_above_that_mixture_meV_per_atom": 18}, "notes_on_the_results": {"notes": ["Through its 6 O, Sc shares edges with 6 Sc. That count leaves out Au.", "Another structure of this formula, one from the Materials Project in space group P6_3/mmc, is level with the crystal, and has nearly the same volume.", "The relaxed crystal is itself among the listed phases, one built by analogy with a form of AgScO₂.", "No moments survive from a start with parallel spins.", "The band gap is indirect, from the zone-boundary point k = (0.5, 0, 0.5) to Γ. The least direct gap lies at the zone-boundary point k = (0.5, 0, 0.5). Here k is in the reciprocal axes of the conventional cell."]}, "run_times": {"relaxation_and_ground_state": ["The learned potential PET-MAD, first guess at the structure, which DFT may not use (4 atoms): 10 s on 4 vCPUs (Intel Xeon).", "r²SCAN single point, 3 runs (4 atoms): from 4 s (108 k-points) to 7 s (722 k-points) on 4 vCPUs (AMD EPYC), summing to 16 s.", "r²SCAN relaxation (4 atoms, 196 k-points, 5 steps): 7 s on 4 vCPUs (AMD EPYC).", "r²SCAN single point with band energies, 3 runs (4 atoms, 196 k-points): from 5 s (bands at 19 k-points) to 6 s (bands at 52 k-points) on 4 vCPUs (AMD EPYC), summing to 17 s.", "r²SCAN+SOC single point with band energies, 2 runs (4 atoms, 108 k-points): 6 s (bands at 8 k-points) and 7 s (with a search for the band edges over many further k-points) on 4 vCPUs (AMD EPYC).", "Together these used 4.2 vCPU-minutes."]}}